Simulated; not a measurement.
{"formula": "Cs2CuRuCl6", "space_group": "P-3m1", "property": "magnetic ground state among collinear orders", "method": {"name": "r²SCAN+rVV10", "program": "dft", "known_error": "On oxides and halides that come out as metals without a U in our tests, it told rightly whether a magnet has a net moment or is an antiferromagnet in 25 of 44, and gave moments to 32 of 38 that have no magnetic order. Its competing phases and elements may have used any of our builds. Put on one zero, their energies agreed within 0.13 meV per atom in nine of ten, but about one magnetic run in fifty ended in another state."}, "notes": ["The moments are spins alone, and a site's is that within a sphere whose radius is about 0.4 of its atom's shortest bond. That holds only a third to three quarters of a 4d or 5d ion's spin.", "r²SCAN binds monovalent Cu in halides too weakly against divalent Cu and the metal, by 0.3 to 0.5 eV for each Cu atom in our tests against measurement. So it makes the real CuCl, CuBr and CuI unstable, and halides with less Cu too stable.", "Without a U, r²SCAN+rVV10 can turn an insulating oxide or halide with moments into a metal.", "r²SCAN+rVV10 can give a metal moments that are too large, or that the real one lacks, and can choose the wrong order."], "caution": "Some of these results are doubtful; see the notes after them.", "structure": {"cell": {"a": 7.141, "c": 5.816}, "sites": [["Cs", "2d", "1/3", "2/3", 0.241], ["Cu", "1a", 0, 0, 0], ["Ru", "1b", 0, 0, 0.5], ["Cl", "6i", 0.1589, 0.8411, 0.7343]], "relaxed_in": "r²SCAN+rVV10", "starting_structure": "a calculated one, made by putting other elements into a structure from the Materials Project or the Crystallography Open Database and relaxing it with the learned potential PET-OMat"}, "values": {"magnetic_order": "ferromagnetic", "kind_of_order_is_decided_in_this_method": false, "net_moment_μB_per_formula_unit": 1.0, "magnetisation_T": 0.045, "site_moments_μB": {"Cu": 0.19, "Ru": 0.62}, "spin_polarisation_at_fermi_level_percent": -100, "whole_band_gap_of_the_insulating_spin_eV": 1.66, "list_of_orders": [{"order": "parallel spins", "energy_meV_per_magnetic_atom": 0}, {"order": "spins opposed in none of the Ru–Ru pairs at 5.82 Å and 2/3 at 7.14 Å", "energy_meV_per_magnetic_atom": 0.4}, {"order": "spins opposed in all of the Ru–Ru pairs at 5.82 Å and 2/3 at 7.14 Å", "energy_meV_per_magnetic_atom": 15.6}, {"order": "spins opposed in all of the Ru–Ru pairs at 5.82 Å and none at 7.14 Å", "energy_meV_per_magnetic_atom": 15.6}]}, "ground_state": {"method": "r²SCAN+rVV10", "program": "dft", "energy_above_hull_meV_per_atom": 8}, "notes_on_the_results": {"notes": ["By their coarse meshes of k-points, the list's energies can be several meV off.", "The polarisation is averaged over about 0.1 eV, and is negative since it favours the minority spin.", "The magnetic order is undecided, since the lowest states are too close to rank with confidence. One of them has opposed spins and no net moment, and the values are for another.", "This is the lowest state found from 11 collinear starts. The list's distances and energies, per Ru, are from rougher runs with fewer k-points, on the structure relaxed from parallel spins. With the full k-points, and relaxed only where that promised a gain, the best other state lies 0.5 meV per Ru higher. The list leaves out the state without moments, which lies at +177.", "The Ru ions lie on a symmetry axis and, by a rough count from the net moment, may have their d level partly filled. Uniform strains that split it led to no clearly lower state, but no run started from a Jahn–Teller distortion that alternates from ion to ion. So r²SCAN+rVV10 could have missed a gap that needs such a distortion, or an order of the orbitals or charges.", "It is a half-metal, with its gap in the majority spin.", "The ground state leaves out spin–orbit coupling, which is strong on Ru, and can change or remove the moments, and with them the order and any gap."]}}